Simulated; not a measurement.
{"formula": "K2NpO2Cl4", "space_group": "C2/m", "property": "magnetic ground state among collinear orders", "method": {"name": "r²SCAN+rVV10", "program": "dft", "known_error": "On compounds of Ce, Yb and the actinides in our tests, it told rightly whether a magnet has a net moment or is an antiferromagnet in 29 of 41, and gave moments to 30 of 43 that have no magnetic order."}, "notes": ["The moments are spins alone, and a site's is that within a sphere whose radius is about 0.4 of its atom's shortest bond.", "The values with spin–orbit coupling rest on a further run, with no atom moved and the spins started along c. All the others leave it out. A small change in an actinide's spin doesn't show that the coupling matters little.", "A partly filled 5f shell has several states in r²SCAN, and a calculation can end in one that is up to 0.1 eV per atom above the lowest, with another gap and another ranking of the magnetic orders.", "The moments on neptunium are the spins alone, without the orbital moment, which opposes the spin and is usually as large or larger. The real moments on neptunium, and their order, may be quite different, or they may vanish.", "r²SCAN puts the filled 5f levels of neptunium too high and the empty ones too low, so the real gap may be much wider than r²SCAN's, as it was by 1.5 to 2 eV in our tests of three dioxides.", "With spin–orbit coupling a gap in r²SCAN+rVV10 is usually too narrow, so it needn't be nearer the real one than the gap without."], "caution": "Some of these results are doubtful; see the notes after them.", "values": {"magnetic_order": "ferromagnetic", "kind_of_order_is_decided_in_this_method": false, "net_moment_μB_per_formula_unit": 1.0, "magnetisation_T": 0.054, "site_moments_μB": {"Np": 0.81, "O": -0.04}, "with_spin_orbit": {"sizes_of_spin_moments_μB": {"Np": 0.74}, "net_spin_moment_μB_per_formula_unit": 0.93}, "without_it_on_the_same_k_points": {"sizes_of_spin_moments_μB": {"Np": 0.81}, "net_spin_moment_μB_per_formula_unit": 1.0}, "list_of_orders": [{"order": "spins opposed in none of the Np–Np pairs at 5.35 Å and half at 6.63 Å", "energy_meV_per_magnetic_atom": -0.3}, {"order": "spins opposed in all of the Np–Np pairs at 5.35 Å and half at 6.63 Å", "energy_meV_per_magnetic_atom": -0.2}, {"order": "spins opposed in none of the Np–Np pairs at 5.35 Å and all at 6.63 Å", "energy_meV_per_magnetic_atom": -0.1}, {"order": "spins opposed in all of the Np–Np pairs at 5.35 Å and all at 6.63 Å", "energy_meV_per_magnetic_atom": -0.1}, {"order": "parallel spins", "energy_meV_per_magnetic_atom": 0}]}, "structure": {"cell": {"a": 11.035, "b": 7.362, "c": 5.348, "beta": 80.69}, "sites": [["K", "4i", 0.3349, 0, 0.3122], ["Np", "2a", 0, 0, 0], ["O", "4i", 0.1231, 0, 0.7459], ["Cl", "8j", 0.1098, 0.2628, 0.2165]], "relaxed_in": "r²SCAN+rVV10", "starting_structure": "a calculated one, made by putting other elements into a structure from the Materials Project or the Crystallography Open Database and relaxing it with the learned potential PET-OMat"}, "ground_state": {"method": "r²SCAN+rVV10", "program": "dft", "energy_above_hull_meV_per_atom": 0}, "notes_on_the_results": {"notes": ["By their coarse meshes of k-points, the list's energies can be several meV off.", "The lowest orders that were compared lie within 1 meV per magnetic atom of each other, so in this method the crystal would order only below about 10 K, if at all, unless other pairs of spins couple more strongly.", "The magnetic order is undecided, since the lowest states are too close to rank with confidence. One of them has opposed spins and no net moment, and the values are for another.", "No state is clearly lower than this one, of those found from 11 collinear starts. The list's distances and energies, per Np, are from rougher runs with fewer k-points, on the structure relaxed from parallel spins. With the full k-points, and relaxed only where that promised a gain, the best other state lies 0.3 meV per Np lower. That is so slight that parallel spins are shown by convention. The gap depends on the order: in r²SCAN+rVV10 and on the same k-points, another state, with opposed spins and no net moment, has a gap that is 0.08 eV wider. The list leaves out further states, from 0.0 up."]}}